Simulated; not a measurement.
{"formula": "K2SO4", "space_group": "Pnma", "property": "relaxed structure and ground state", "method": {"name": "r²SCAN+D3", "program": "dft", "in_general": "The crystal is relaxed with density functional theory in a plane-wave PAW code, using r²SCAN+D3, with spin. That is r²SCAN, a meta-GGA functional, with the D3(BJ) correction for dispersion forces. DFT starts from a learned potential's guess (PET-MAD or PET-OMat) where that lies near the starting structure, and from the starting structure too where the guess goes far. A few collinear magnetic orders are tried wherever a moment survives, and the relaxation keeps the starting symmetry unless such an order lowers it. All this is at 0 K, for perfectly ordered crystals, without zero-point energy, spin–orbit coupling or a Hubbard U. D3 adds an attraction between pairs of atoms, whose strength goes by their elements and their numbers of neighbours. It is used with Becke–Johnson damping and without its three-body term. D4 has one, but its pair terms differ too, since they depend on charges and have other fitted numbers. In the binding between layers, chains or molecules, that difference outweighed the triples in about half of 38 crystals that we compared. For some elements the pairs' strength can change abruptly with the number of neighbours, which put steps of up to 75 meV per atom in the energies of their measured crystals as we scaled the cells. Such steps turned up with Cr, Mn, Fe, Co, Ni, Ge, Mo, Tc, Ru, Pd, In, Sn, W, Re, Tl and Pb, though seldom with some of them."}, "values": {"volume_Å3_per_atom": 14.97, "density_g_per_cm3": 2.76, "formation_energy_eV_per_atom": -2.097, "band_gap_eV": 6.44, "least_direct_gap_eV": 6.44, "magnetic_order": "none"}, "structure": {"cell": {"a": 7.405, "b": 5.688, "c": 9.954}, "sites": [["K", "4c", 0.0131, 0.25, 0.2008], ["K", "4c", 0.3302, 0.25, 0.909], ["S", "4c", 0.2663, 0.25, 0.5798], ["O", "4c", 0.2016, 0.25, 0.4383], ["O", "4c", 0.4656, 0.25, 0.5848], ["O", "8d", 0.1954, 0.0371, 0.648]], "relaxed_in": "r²SCAN+D3", "starting_structure": "a measured one from the Crystallography Open Database", "before_relaxation": {"space_group": "Pnma", "cell": {"a": 7.478, "b": 5.77, "c": 10.071}, "sites": [["K", "4c", 0.0109, 0.25, 0.2045], ["K", "4c", 0.326, 0.25, 0.9106], ["S", "4c", 0.267, 0.25, 0.5801], ["O", "4c", 0.2024, 0.25, 0.4415], ["O", "4c", 0.4632, 0.25, 0.5838], ["O", "8d", 0.1983, 0.0412, 0.6478]]}}, "measured": ["Measured at 296 K: a = 7.478 Å, b = 5.770 Å and c = 10.071 Å (Ojima et al., Acta Crystallographica B, 1995; COD 2101318). The relaxed volume is 3.5% smaller. In the measured cell, the relaxed fractional coordinates put every atom within 0.05 Å of its measured place."], "notes_on_the_results": {"notes": ["Relaxed K₂SO₄: space group Pnma, 28 atoms in the primitive cell, 14.97 Å³ per atom, 2.76 g/cm³", "Neighbours: K1 has 9 O at 2.69 to 3.07 Å. K2 has 10 O at 2.70 to 3.14 Å [1 more O at 3.38 Å]. S has 4 O (3 at 1.48 and 1 at 1.49 Å). O1 has 1 S at 1.49 Å and 5 K at 2.69 to 3.14 Å. O2 has 1 S at 1.48 Å and 4 K (1 at 2.70, 1 at 2.86 and 2 at 3.07 Å). O3 has 1 S at 1.48 Å and 5 K at 2.70 to 3.04 Å. The shortest K–S distance is 3.23 Å and K–K 3.71 Å.", "Formation energy: −2.097 eV per atom, from bcc K (space group Im-3m), orthorhombic S₈ (space group Fddd) and O₂ molecules.", "Magnetism: no moments survive from a start with parallel spins.", "Band gap (r²SCAN+D3): 6.44 eV, direct, at Γ."]}, "run_times": {"this_calculation": ["r²SCAN+D3 single point (28 atoms, 24 k-points, spin-polarised): 50 s on 4 vCPUs (AMD EPYC).", "r²SCAN+D3 single point (28 atoms, 90 k-points): 7 s on 16 vCPUs (AMD EPYC).", "r²SCAN+D3 relaxation (28 atoms, 24 k-points, 6 steps): 34 s on 16 vCPUs (Intel Xeon).", "r²SCAN+D3 single point with band energies, 2 runs (28 atoms, 24 k-points): 5 s (bands at 14 k-points) and 12 s (bands at 57 k-points) on 16 vCPUs (AMD EPYC).", "s-dftd3, D3 dispersion energies at several volumes (28 atoms): 1 s on 4 vCPUs (AMD EPYC).", "Together these used 19 vCPU-minutes."]}}